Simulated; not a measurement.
{"formula": "Cd3In2F8", "space_group": "C2/m", "property": "band gap", "method": {"name": "HSE06, without phonons or spin–orbit coupling, but for the values that name the coupling", "program": "dft", "known_error": "In our tests on 31 oxides and halides of Zn, Cd, Ga, In, Ge, Sn or Sb, HSE06's gap was nearly always narrower than the measured one, by 0.55 eV on average."}, "notes": ["HSE06's band edges were sought on its k-mesh, at points where the ground state's bands lie at or near their edges, and where its own levels pointed to a narrower gap. So a place that symmetry doesn't fix is usually taken from those bands, and is only rough.", "Coordinates of k are in the reciprocal axes of the conventional cell."], "structure": {"cell": {"a": 13.343, "b": 6.723, "c": 5.83, "beta": 109.74}, "sites": [["Cd", "2a", 0, 0, 0], ["Cd", "4h", 0, 0.2589, 0.5], ["In", "4i", 0.3026, 0, 0.8478], ["F", "4i", 0.0846, 0, 0.4002], ["F", "4i", 0.402, 0, 0.5778], ["F", "8j", 0.0871, 0.2522, 0.9007]], "relaxed_in": "r²SCAN+rVV10", "starting_structure": "a calculated one from the Alexandria database"}, "values": {"band_gap_eV": 2.49, "gap_type": "indirect", "valence_top_at": "near k = (0.3, 0, 0.2)", "conduction_bottom_at": "zone-boundary point k = (1, 0, 0)", "least_direct_gap_eV": 2.69, "least_direct_gap_at": "zone-boundary point k = (1, 0, 0)", "band_gap_with_spin_orbit_eV": 2.49}, "ground_state": {"method": "r²SCAN+rVV10", "program": "dft", "energy_above_hull_meV_per_atom": 127, "band_gap_eV": 1.86, "magnetic_order": "none"}, "notes_on_the_results": {"notes": ["Spin–orbit coupling doesn't change the gap in r²SCAN on this structure, and so is taken not to change HSE06's."]}, "run_times": {"this_property": ["HSE06 single point with band energies (13 atoms, 48 k-points, bands at 3 k-points): 18 s on 16 vCPUs (Intel Xeon).", "r²SCAN single point, 2 runs (13 atoms): 12 s (48 k-points) and 41 s (160 k-points) on 4 vCPUs (Intel Xeon).", "r²SCAN single point with band energies (13 atoms, 48 k-points, bands at 84 k-points): 12 s on 16 vCPUs (Intel Xeon).", "r²SCAN single point with band energies (13 atoms, 48 k-points, bands at 16 k-points): 8 s on 4 vCPUs (Intel Xeon).", "r²SCAN+SOC single point with band energies (13 atoms, 48 k-points, with a search for the band edges over many further k-points): 13 s on 16 vCPUs (Intel Xeon).", "Together these used 16 vCPU-minutes.", "Of these, the runs added for a study of the band edges with spin–orbit coupling (methods run: r²SCAN, r²SCAN+SOC) used 11 vCPU-minutes.", "A calculation may also rest on runs that weren't added for it."]}}